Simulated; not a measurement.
{"formula": "Hf2ON2", "space_group": "P1", "property": "point defect", "of": {"defect": "Al on Hf's site", "site": ["Hf", "1a", 0.3003, 0.0375, 0.7523]}, "method": {"name": "HSE06 supercell at one k-point, with the atoms held where r²SCAN left them after a search in PBEsol, and corrected for its size", "program": "VASP 6.6.1, with our DFT code for the band gap and the permittivities, and pydefect 0.10.1 for the correction", "known_error": "Only two deep acceptors' levels were checked, which were 0.06 and 0.13 eV deeper than measured; it binds localised holes less deeply than our study in r²SCAN, by up to 2 eV in the widest gaps."}, "notes": ["Charges from +1 to −1 were calculated, in a supercell of 80 atoms whose images lie 10.0 Å apart. There, at one mean-value k-point, away from Γ, VASP relaxed eleven defect structures with PBEsol, and then, with r²SCAN, the best at each charge that the defect held. A relaxation stops, often at its first step in the second functional, once it is predicted to gain under 4 meV more in the first or 8 meV in the second, and that gain is counted. One that runs out of steps may have up to 50 meV left. The size correction (after Kumagai and Oba) uses a static permittivity of 24 to 26 by axis. Of three sites it is on the one that is lowest at a charge of −1, by 0.09 and 0.44 eV in PBEsol. Its other charges were started only there, and on another site its levels may differ. Of the 16 sites that Hf has, only three were calculated.", "Only the nearest neighbours are listed, so longer bonds may be left out.", "The remaining notes are on the crystal's structure and ground state.", "The gap in r²SCAN is typically 20 to 30% too narrow, by our tests."], "caution": "Some of these results are doubtful; see the notes after them.", "values": {"host_band_gap_eV": 3.16, "stable_charges": [0, -1], "further_charges_may_be_stable": true, "transition_levels": [{"charges": "0/-1", "above_valence_band_eV": 0.44, "below_conduction_band_eV": 2.72}]}, "structure": {"cell": {"a": 8.684, "b": 8.703, "c": 8.708, "alpha": 109.33, "beta": 109.51, "gamma": 109.39}, "sites": [["Hf", "1a", 0, 0, 0], ["Hf", "1a", 0.0101, 0.5, 0.5016], ["Hf", "1a", 0.036, 0.2511, 0.7815], ["Hf", "1a", 0.2265, 0.4716, 0.2614], ["Hf", "1a", 0.2621, 0.2144, 0.4668], ["Hf", "1a", 0.2725, 0.7152, 0.9689], ["Hf", "1a", 0.3003, 0.0375, 0.7523], ["Hf", "1a", 0.4831, 0.7432, 0.7117], ["Hf", "1a", 0.5101, 0.001, 0.4894], ["Hf", "1a", 0.5303, 0.5073, 0.0077], ["Hf", "1a", 0.5488, 0.2533, 0.2856], ["Hf", "1a", 0.7275, 0.9585, 0.2493], ["Hf", "1a", 0.7551, 0.7825, 0.5299], ["Hf", "1a", 0.7696, 0.2968, 0.0369], ["Hf", "1a", 0.7929, 0.5306, 0.7409], ["Hf", "1a", 0.9803, 0.7546, 0.2206], ["O", "1a", 0.0552, 0.9895, 0.766], ["O", "1a", 0.0639, 0.7807, 0.0134], ["O", "1a", 0.2375, 0.7772, 0.7392], ["O", "1a", 0.2675, 0.2704, 0.7287], ["O", "1a", 0.2849, 0.238, 0.2262], ["O", "1a", 0.2885, 0.5127, 0.0482], ["O", "1a", 0.5558, 0.0291, 0.7769], ["O", "1a", 0.7884, 0.2304, 0.2672], ["N", "1a", 0.0089, 0.4627, 0.7349], ["N", "1a", 0.024, 0.5448, 0.2754], ["N", "1a", 0.2409, 0.9575, 0.475], ["N", "1a", 0.2532, 0.4657, 0.5156], ["N", "1a", 0.4645, 0.9669, 0.2257], ["N", "1a", 0.4765, 0.727, 0.45], ["N", "1a", 0.5003, 0.2602, 0.0321], ["N", "1a", 0.5177, 0.7343, 0.9622], ["N", "1a", 0.5436, 0.2743, 0.5446], ["N", "1a", 0.7433, 0.4907, 0.9544], ["N", "1a", 0.7447, 0.7663, 0.7746], ["N", "1a", 0.7518, 0.7271, 0.2706], ["N", "1a", 0.7752, 0.5336, 0.4843], ["N", "1a", 0.7886, 0.047, 0.5361], ["N", "1a", 0.9653, 0.2254, 0.984], ["N", "1a", 0.9786, 0.0157, 0.2351]], "relaxed_in": "r²SCAN", "starting_structure": "a calculated one from the Materials Project"}, "ground_state": {"method": "r²SCAN", "program": "our DFT code", "energy_above_hull_meV_per_atom": 6, "magnetic_order": "none"}, "notes_on_the_results": {"notes": ["VASP then ran HSE06 on two of the defect's structures and on the perfect cell, with the atoms held. Those are the states that were stable in r²SCAN or might become so, and the hybrid hasn't tested any other charge. The valence-band top is the perfect cell's highest level, moved by r²SCAN's step from its k-point to the true top, and the gap of 3.2 eV is HSE06's by our DFT code. These values leave out spin–orbit coupling, which hardly changes the ground state's gap.", "As the Fermi level rises through the gap, the defect's charge goes from 0 to −1. (0/−1) lies 0.44 eV above the valence-band top and 2.72 eV below the conduction-band bottom. No positive state was found to be stable in the gap (but no starting structure put a second hole into the first one's distortion).", "Counting from the valence-band top, the study from r²SCAN's energies, in the same gap, has (0/−1) at 0.44 eV. That study's energy at a charge of 0 isn't plain r²SCAN's, whose self-interaction tends to spread a carrier. The trapped hole's energy is taken from its orbital, as calculated in the same structure without that carrier.", "At a charge of −1, it has 4 O at 1.94 to 2.39 Å and 2 N at 2.01 Å, where Hf had 4 O at 2.08 to 2.20 Å and 2 N at 2.10 to 2.13 Å. At a charge of 0, with one unpaired electron and 57% of the atoms' spin on one N, it has 4 O at 1.92 to 2.36 Å and 2 N at 2.00 Å, where Hf had 4 O at 2.08 to 2.20 Å and 2 N at 2.10 to 2.13 Å.", "With self-interaction taken out, the study in r²SCAN traps a hole 0.44 eV from the valence-band top, at a charge of 0. Methods can differ by half an eV or more on such a carrier, even on one structure.", "HSE06 often makes so wide a gap too narrow, by a few tenths of an eV or, in the widest, by over 2 eV, so levels may lie further from one edge or both than is given, and one just inside the true gap may be missed.", "The remaining notes are on the crystal's structure and ground state.", "The crystal lies 6 meV per atom above another structure of this formula, one from the Materials Project in space group P1 too but with its atoms arranged differently."]}, "run_times": {"this_property": ["Our DFT code, r²SCAN single point (40 atoms, 3×3×3 k-mesh): 17 s on 16 vCPUs (AMD EPYC).", "Our DFT code, HSE06 single point with band energies (40 atoms, 3×3×3 k-mesh, bands at 3 k-points): 11 min on 32 vCPUs (Intel Xeon).", "Our DFT code, r²SCAN single point with band energies (40 atoms, 48 k-points, bands at 4 k-points): 1.7 min on 16 vCPUs (Intel Xeon).", "Our DFT code, r²SCAN DFPT Γ-point phonons, permittivity and Born charges with their ground state (40 atoms, 3×3×3 k-mesh, further k-points of its own for the field's response): 9.5 min on 16 vCPUs (AMD EPYC).", "pydefect, finite-size charge corrections, 19 runs: 1 to 4 s each on 4 vCPUs, summing to 47 s.", "Its runs, timed or not, include those on the perfect crystal, and the semilocal search for the defect's structures."]}}